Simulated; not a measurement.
{"formula": "Ti3Ni4Sb4", "space_group": "I-42m", "property": "Seebeck coefficient against doping and temperature", "of": {"carriers": "electrons"}, "method": {"name": "Boltzmann equation at a constant relaxation time, on r²SCAN's bands with spin–orbit coupling", "program": "The DFT code and BoltzTraP2 26.3.1", "known_error": "In our tests on 18 doped crystals with gaps under 1 eV in r²SCAN, it missed 76 measured coefficients by 24 μV/K in the median, and nine in ten by under 100."}, "notes": ["BoltzTraP2 interpolated the bands from 179 k-points that symmetry leaves distinct, and misses further points near the edges by about 2 meV.", "In an intermetallic compound of a transition metal, HSE06 can make the gap far too wide.", "Each mass is that of one parabolic band with as many electrons and the same conductivity or Seebeck coefficient. Those are of the electrons alone, and count the undoped crystal's own among them.", "The values without an axis are for grains of all orientations side by side.", "While one sign of carrier conducts, the coefficient depends on how the relaxation time changes with energy, and not on its length. The second set of values has scattering in proportion to the density of states, which in doped crystals missed measurements by more, nearly always falling short, and sometimes had the wrong sign.", "Doping only moves the Fermi level in the static crystal's bands, which is crude at 10²¹ per cm³. Phonon drag and polarons are left out, and whether the crystal can be so doped or so heated isn't calculated."], "caution": "Some of these results are doubtful; see the notes after them.", "structure": {"cell": {"a": 5.878, "c": 11.621}, "sites": [["Ti", "2a", 0, 0, 0], ["Ti", "4d", 0, 0.5, 0.25], ["Ni", "8i", 0.236, 0.236, 0.1295], ["Sb", "4c", 0, 0.5, 0], ["Sb", "4e", 0, 0, 0.2641]], "relaxed_in": "r²SCAN", "starting_structure": "a calculated one from the Open Quantum Materials Database"}, "values": {"net_doping_per_cm3": [1e+18, 1e+19, 1e+20, 1e+21], "seebeck_coefficient_microvolt_per_K": {"300 K": [-587, -390, -205, -69], "600 K": [-545, -490, -298, -132], "900 K": [-105, -312, -352, -176]}, "seebeck_coefficient_with_scattering_by_density_of_states_microvolt_per_K": {"300 K": [-514, -319, -148, -22], "600 K": [-532, -419, -229, -65], "900 K": [-224, -336, -278, -104]}, "seebeck_coefficient_by_axis_microvolt_per_K": {"a": {"300 K": [-604, -407, -222, -85], "600 K": [-474, -515, -324, -155], "900 K": [-9, -257, -375, -197]}, "c": {"300 K": [-576, -380, -194, -51], "600 K": [-616, -468, -274, -104], "900 K": [-270, -386, -324, -146]}}, "conductivity_over_relaxation_time_1e18_per_ohm_m_s": {"300 K": [0.022, 0.22, 2.2, 21], "600 K": [0.026, 0.21, 2.1, 19], "900 K": [0.26, 0.33, 1.9, 18]}, "conductivity_over_relaxation_time_by_axis_1e18_per_ohm_m_s": {"a": {"300 K": [0.013, 0.13, 1.3, 16], "600 K": [0.019, 0.15, 1.5, 16], "900 K": [0.24, 0.29, 1.5, 16]}, "c": {"300 K": [0.04, 0.4, 3.9, 30], "600 K": [0.039, 0.34, 3.3, 26], "900 K": [0.29, 0.42, 2.7, 22]}}, "undoped_seebeck_coefficient_microvolt_per_K": {"600 K": -25, "900 K": -73}, "undoped_seebeck_coefficient_with_scattering_by_density_of_states_microvolt_per_K": {"600 K": -204, "900 K": -202}, "undoped_seebeck_coefficient_by_axis_microvolt_per_K": {"a": {"600 K": 193, "900 K": 25}, "c": {"600 K": -425, "900 K": -247}}, "undoped_conductivity_over_relaxation_time_1e18_per_ohm_m_s": {"600 K": 0.014, "900 K": 0.26}, "undoped_conductivity_over_relaxation_time_by_axis_1e18_per_ohm_m_s": {"a": {"600 K": 0.014, "900 K": 0.24}, "c": {"600 K": 0.015, "900 K": 0.28}}, "undoped_carriers_of_each_sign_per_cm3": {"600 K": 3.6e+17, "900 K": 7.8e+18}, "fermi_level_above_the_conduction_band_bottom_eV": {"300 K": [-0.11, -0.05, 0.03, 0.17], "600 K": [-0.27, -0.16, -0.03, 0.14], "900 K": [-0.31, -0.27, -0.11, 0.1]}, "conductivity_mass_in_electron_masses": {"300 K": [1.3, 1.3, 1.3, 1.4], "600 K": [1.3, 1.3, 1.3, 1.4], "900 K": [1.5, 1.5, 1.5, 1.6]}, "seebeck_mass_in_electron_masses": {"300 K": [2.1, 2.1, 2.2, 2.4], "600 K": [2.3, 2.3, 2.3, 2.6], "900 K": [2.5, 2.5, 2.5, 2.6]}, "highest_power_factor_over_relaxation_time_1e10_W_per_m_K2_s": {"300 K": 11, "600 K": 34, "900 K": 55}, "doping_at_that_power_factor_per_cm3": {"300 K": 3e+20, "600 K": 1e+21, "900 K": 1e+21}, "seebeck_coefficient_at_that_power_factor_microvolt_per_K": {"300 K": -128, "600 K": -132, "900 K": -176}, "gap_of_these_bands_eV": 0.7}, "ground_state": {"method": "r²SCAN", "program": "dft", "energy_above_hull_meV_per_atom": 0, "magnetic_order": "none"}, "notes_on_the_results": {"notes": ["The undoped crystal's own electrons and holes change the coefficient by 10 μV/K or more up to 10¹⁸ per cm³ at 600 K and up to 10¹⁹ at 900 K, and the second set's often at heavier doping and lower temperature too. Those values hang on the gap, and on giving electrons and holes the same relaxation time. HSE06 gives these bands a gap of 0.81 eV.", "The bands have a gap of 0.70 eV, against a gap of 0.72 eV without spin–orbit coupling.", "Within 0.3 eV of their bottom, the conduction bands have minima at the zone-boundary point k = (0, 0, 1) (one valley), at the zone-boundary point k = (0, 0, 1) (one valley, 0.04 eV higher), at a point near k = (0, 0, 0.78) (2 valleys, 0.20 eV higher) and at the zone-boundary point k = (0, 0, 1) (one valley, 0.25 eV higher). Here k is in the reciprocal axes of the conventional cell. Valleys with a barrier of under 15 meV between them count as one.", "The undoped values hang on the gap, and the coefficient above all on the assumption that electrons and holes have the same relaxation time. At 300 K the gap is too wide for the sums to give them.", "The highest power factor is sought among the dopings of 10¹⁷ to 10²¹ per cm³ that give the coefficient the carriers' own sign, and leave the Fermi level within 0.5 eV of the gap. At 600 and 900 K it is still rising at one of those limits.", "The remaining notes are on the crystal's structure and ground state.", "Without spin–orbit coupling, a narrow gap in r²SCAN of a compound of Sb, Te, Hg or Tl can be too wide as well as too narrow."]}, "run_times": {"this_property": ["r²SCAN+SOC single point with band energies, 3 runs (11 atoms, 5×5×5 k-mesh): from 24 s (bands at 27 k-points) to 62 s (bands at 129 k-points) on 16 vCPUs (AMD EPYC), summing to 2.0 min.", "BoltzTraP2, band interpolation and Boltzmann transport (11 atoms, 34 bands, 179 irreducible k-points): 15 s on 4 vCPUs (Intel Xeon).", "BoltzTraP2, band interpolation and search for valleys (11 atoms, 34 bands, 179 irreducible k-points): 3 s on 4 vCPUs (Intel Xeon).", "Together these used 33 vCPU-minutes."]}}